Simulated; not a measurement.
{"formula": "Gd2HfO5", "space_group": "Pnma", "property": "electronic permittivity and Born charges", "method": {"name": "HSE06 perturbation theory, with the ions held, on the structure from r²SCAN, in its magnetic order", "program": "dft", "known_error": "In our tests of HSE06 on 15 magnetic insulators, beside four in which it gave no value or didn't finish, the electronic permittivity was typically 6% from the measured one, and no crystal's mean error was much over 10%, except in two compounds of Eu, whose values were 20 and 51% too high."}, "notes": ["The indices and the reflectance, at normal incidence, hold well below the gap and above the vibrations, and the polarisability is by Clausius and Mossotti's relation. A single permittivity is a mean over directions, and the single index and the reflectance follow from the mean electronic permittivity. The principal indices are listed lowest first, and the birefringence is their spread.", "Tensors have x along a and y in the plane of a and b, and a Born tensor is that of the atom at its site's listed position, with a row for each direction of the field. An element's sites are numbered in the structure's order.", "The structure's stability wasn't tested in HSE06.", "The values leave out spin–orbit coupling.", "The remaining notes are on the crystal's structure and ground state.", "The gap in r²SCAN is typically 20 to 30% too narrow, by our tests.", "r²SCAN can choose the wrong magnetic order, or give one to a crystal that really has none."], "caution": "The crystal's structure or ground state is in some doubt; see the notes after the results.", "structure": {"cell": {"a": 10.725, "b": 3.777, "c": 11.619}, "sites": [["Gd", "4c", 0.1239, 0.25, 0.2257], ["Gd", "4c", 0.131, 0.25, 0.5606], ["Hf", "4c", 0.1657, 0.25, 0.8884], ["O", "4c", 0.2325, 0.25, 0.0522], ["O", "4c", 0.2472, 0.25, 0.7331], ["O", "4c", 0.2635, 0.25, 0.3905], ["O", "4c", 0.4902, 0.25, 0.6509], ["O", "4c", 0.4988, 0.25, 0.1049]], "relaxed_in": "r²SCAN", "starting_structure": "a calculated one from the Alexandria database"}, "values": {"electronic_permittivity": 3.75, "refractive_index": 1.94, "principal_refractive_indices": [1.926, 1.936, 1.946], "birefringence": 0.02, "reflectance_below_the_gap": 0.102, "electronic_polarisability_Å3_per_formula_unit": 13.4, "electronic_permittivity_tensor": [[3.71, 0, 0], [0, 3.79, 0], [0, 0, 3.75]], "born_charges_e": [{"site": "Gd1", "mean": 3.95, "tensor": [[3.93, 0, -0.13], [0, 3.95, 0], [-0.4, 0, 3.95]]}, {"site": "Gd2", "mean": 3.82, "tensor": [[3.88, 0, 0.31], [0, 3.99, 0], [0.17, 0, 3.6]]}, {"site": "Hf", "mean": 4.31, "tensor": [[3.78, 0, 0.28], [0, 4.58, 0], [0.43, 0, 4.57]]}, {"site": "O1", "mean": -2.53, "tensor": [[-2.06, 0, -0.06], [0, -2.28, 0], [-0.18, 0, -3.24]]}, {"site": "O2", "mean": -2.44, "tensor": [[-2.11, 0, 0.15], [0, -2.34, 0], [0.26, 0, -2.88]]}, {"site": "O3", "mean": -2.35, "tensor": [[-1.66, 0, -0.02], [0, -3.43, 0], [0.09, 0, -1.96]]}, {"site": "O4", "mean": -2.27, "tensor": [[-3.25, 0, 0.68], [0, -2.07, 0], [0.64, 0, -1.5]]}, {"site": "O5", "mean": -2.49, "tensor": [[-2.52, 0, -0.15], [0, -2.42, 0], [-0.29, 0, -2.54]]}]}, "ground_state": {"method": "r²SCAN", "program": "dft", "energy_above_hull_meV_per_atom": 49, "magnetic_order": "antiferromagnetic", "kind_of_order_is_decided_in_this_method": false}, "notes_on_the_results": {"notes": ["The remaining notes are on the crystal's structure and ground state.", "The magnetic order is undecided, since the lowest states are too close to rank with confidence."]}, "run_times": {"this_property": ["HSE06 single point (32 atoms, 6 k-points, spin-polarised): 45 s on 16 vCPUs (AMD EPYC).", "HSE06 DFPT permittivity and Born charges with their ground state (32 atoms, 6 k-points, further k-points of its own for the field's response, spin-polarised): 6.5 min on 32 vCPUs (AMD EPYC).", "Together these used 3.7 vCPU-hours."]}}